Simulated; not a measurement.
{"formula": "MgBeO2", "space_group": "Pna2_1", "property": "point defect", "of": {"defect": "interstitial Mg"}, "method": {"name": "HSE06 supercell at one k-point, with the atoms held where r²SCAN left them after a search in PBEsol, and corrected for its size", "program": "VASP 6.6.1, with our DFT code for the band gap and the permittivities, and pydefect 0.10.1 for the correction"}, "notes": ["Charges from +2 to 0 were calculated, in a supercell of 128 atoms whose images lie 11.1 Å apart. There, at one mean-value k-point, away from Γ, VASP relaxed seven defect structures with PBEsol, and then, with r²SCAN, the best at each charge that the defect held. A relaxation stops, often at its first step in the second functional, once it is predicted to gain under 4 meV more in the first or 8 meV in the second, and that gain is counted. One that runs out of steps may have up to 50 meV left. The size correction (after Kumagai and Oba) uses a static permittivity of 6.5 to 7.8 by axis.", "Only its likeliest places were calculated, so a lower one may have been missed. Only the nearest neighbours are listed, so longer bonds may be left out.", "The remaining notes are on the crystal's structure and ground state.", "The gap in r²SCAN is typically 20 to 30% too narrow, by our tests."], "caution": "Some of these results are doubtful; see the notes after them.", "values": {"host_band_gap_eV": 6.55, "stable_charges": null, "transition_levels": [{"charges": "+2/0", "above_valence_band_eV": null, "below_conduction_band_eV": null}]}, "structure": {"cell": {"a": 5.135, "b": 6.017, "c": 4.679}, "sites": [["Mg", "4a", 0.099, 0.1213, 0], ["Be", "4a", 0.0703, 0.6247, 0.0152], ["O", "4a", 0.0468, 0.5982, 0.3634], ["O", "4a", 0.1083, 0.1504, 0.4261]], "relaxed_in": "r²SCAN", "starting_structure": "a calculated one from the Alexandria database"}, "ground_state": {"method": "r²SCAN", "program": "our DFT code", "energy_above_hull_meV_per_atom": 103, "magnetic_order": "none"}, "notes_on_the_results": {"notes": ["VASP then ran HSE06 on two of the defect's structures and on the perfect cell, with the atoms held. Those are the states that were stable in r²SCAN or might become so, and the hybrid hasn't tested any other charge. The valence-band top is the perfect cell's highest level, moved by r²SCAN's step from its k-point to the true top, and the gap of 6.6 eV is HSE06's by our DFT code.", "As the Fermi level rises through the gap, the defect's charge seems to go from +2 to 0. (+2/0) isn't settled: at a charge of +1, the search for a trapped electron found only one that has at most a quarter of its orbital on any one atom, and whose depth this method can't give. Such a carrier can still be a small polaron that one atom shares with its neighbours. By r²SCAN or r²SCAN+rVV10, with the self-interaction taken out, most that we examined had over two thirds of their orbital on seven atoms. Whatever that state's energy, the charges +2 and 0 cross 5.80 eV above the valence-band top and 0.76 eV below the conduction-band bottom. The charge of 0 may not be stable at all, since the state at a charge of +1 may lie lower. No negative state was found to be stable in the gap.", "Counting from the valence-band top, the study from r²SCAN's energies, in the same gap, has (+2/0) unsettled at 5.93 eV.", "At a charge of +2, it has 6 O at 1.90 to 2.13 Å and 1 Be at 2.20 Å. At a charge of 0, it has 3 O at 1.91 to 2.06 Å and 1 Be at 2.19 Å, and one Mg atom has moved 1.2 Å away from it.", "No run was made at a negative charge, since the search stops where PBEsol shows no level of the defect's own for more electrons, so such a state isn't ruled out.", "HSE06 often makes so wide a gap too narrow, by a few tenths of an eV or, in the widest, by over 2 eV, so levels may lie further from one edge or both than is given, and one just inside the true gap may be missed."], "on_the_method": {"known_error": "This sort of defect wasn't checked systematically, but donors' levels deeper than 0.1 eV were 0.3 eV from measured ones on average, and anion vacancies' 0.5 eV."}}, "run_times": {"this_property": ["Our DFT code, r²SCAN single point (16 atoms, 72 k-points): 13 s on 4 vCPUs (Intel Xeon).", "Our DFT code, HSE06 single point with band energies (16 atoms, 36 k-points, bands at 1 k-point): 20 s on 16 vCPUs (Intel Xeon).", "Our DFT code, r²SCAN single point with band energies (16 atoms, 180 k-points, bands at 4 k-points): 17 s on 4 vCPUs (Intel Xeon).", "Our DFT code, r²SCAN DFPT Γ-point phonons, permittivity and Born charges with their ground state (16 atoms, 72 k-points, further k-points of its own for the field's response): 23 s on 16 vCPUs (AMD EPYC).", "pydefect, finite-size charge corrections, 11 runs: 2 to 4 s each on 4 vCPUs, summing to 26 s.", "Its runs, timed or not, include those on the perfect crystal, and the semilocal search for the defect's structures."]}}